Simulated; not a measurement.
{"material": "HgI₂ on GeI₂", "family": "stacked monolayers of unlike semiconductors", "design": {"first": "GeI2", "second": "HgI2"}, "what": "The band offsets of one monolayer on another. The barrier for an electron is the second sheet's conduction edge less the first's, and for a hole the first's valence edge less the second's. Where a sheet's two faces are of different elements, the one named last faces the other sheet. A polar sheet's free structure may be given either way up. No sheet's stability was tested. Structures are Cartesian, in Å.", "method": "The programs are VASP 6.6.1 (our patched build r9) and our DFT code, both without spin polarisation. Each free sheet is relaxed in r²SCAN+rVV10 in VASP, within its structure type, after a rough relaxation in PBEsol. Its band edges against the vacuum are from HSE06 in VASP, plus a shift by spin–orbit coupling. Its r²SCAN edges, which are given for comparison, are also VASP's, without the coupling. For GeI₂, the spin–orbit shift is from r²SCAN in VASP. For HgI₂, the spin–orbit shift is from r²SCAN in VASP. A slightly strained common cell gives the spacing, the binding and the dipole that joining makes, which is added to the offsets. The stack is relaxed in r²SCAN+rVV10 in VASP, with no dipole correction, and then in our DFT code, with a dipole correction, to forces of 0.03 eV/Å. Its binding and dipole are from single points in r²SCAN+rVV10 in our DFT code, with a dipole correction and without spin–orbit coupling. The common cell stands for a twisted or incommensurate stack, on which the spacing and binding depend. The sheets' mixing of states and screening of each other are left out, as are excitons, and an alloy is one ordered cell. The check against measurements used only VASP, with spin–orbit shifts from r²SCAN, so the steps in our DFT code are untested against measurement.", "check_against_measurements": {"summary": "No barrier for electrons was scored against a measurement in this family. Five between dichalcogenides of Mo, W or Pt were missed by 0.07 eV on average (Baranowski 2017, Li 2021, Catanzaro 2023, Zhao 2024, Zhang 2025). The one that was found for another sheet, from MoS₂ into BN, is converted from two measurements for holes that disagree (Xing 2020, Huberich 2026), and the calculation is 1.3 eV under their mean. The barrier for holes failed its check, mostly through doubtful measurements that it missed by up to 2.8 eV, as from WSe₂ into SnS₂ (Zribi 2019). It was 0.4 to 0.5 eV too small into BN from three dichalcogenides (Ulstrup 2019, Sushko 2020, Magorrian 2022), and 0.4 too large from MoSe₂ into PbI₂ (Xiao 2020). From WS₂ into GaS it is 0.97 eV, against 0.58 for stoichiometric GaS and 0.92 for a sulphur-poor film (Lu 2021). The least change below is a guess from those misses. No binding energy was checked.", "properties": {"barrier for electrons": {"bar": "unchecked", "least_change_taken_as_resolved": "0.6 eV"}}, "failed": {"barrier for holes": "an error in a change of 1.12 eV, against a bar of 0.35 and 1.07 for predicting no change, mostly through three doubtful measurements among nine"}}, "caution": "Some of these results are doubtful; see the notes after them.", "first": {"name": "GeI2", "formula": "GeI2", "structure_type": "octahedra, like CdI₂", "edges_against_the_facing_vacuum_eV": {"r2SCAN": {"valence": -6.037, "conduction": -3.591}, "HSE06": {"valence": -6.323, "conduction": -3.517}, "HSE06_with_spin_orbit_shift": {"valence": -6.225, "conduction": -3.56}}, "edges_in_this_cell's_zone": ["0.31 Å⁻¹ from Γ", "Γ"], "gap_eV": 2.665, "least_direct_gap_eV": 3.06, "vacuum_rise_from_far_to_facing_side_eV": -0.0, "before_relaxing": {"symbols": ["I", "Ge", "I"], "cell": [[3.7037, 0.0, 0.0], [-1.85185, 3.207498, 0.0], [0.0, 0.0, 16.922763]], "positions": [[-0.0, 2.138332, 7.0], [0.0, 0.0, 8.461381], [1.85185, 1.069166, 9.922763]]}, "relaxed": {"symbols": ["I", "Ge", "I"], "cell": [[4.22701, 0.0, 0.0], [-2.113505, 3.660698, 0.0], [0.0, 0.0, 17.496438]], "positions": [[-0.0, 2.440465, 7.0], [-0.0, 0.0, 8.748219], [2.113505, 1.220233, 10.496438]]}}, "second": {"name": "HgI2", "formula": "HgI2", "structure_type": "tetrahedra that share corners, as in red HgI₂", "edges_against_the_facing_vacuum_eV": {"r2SCAN": {"valence": -6.409, "conduction": -4.161}, "HSE06": {"valence": -6.797, "conduction": -3.962}, "HSE06_with_spin_orbit_shift": {"valence": -6.471, "conduction": -3.911}}, "edges_in_this_cell's_zone": ["0.04 Å⁻¹ from Γ", "0.04 Å⁻¹ from Γ"], "gap_eV": 2.56, "least_direct_gap_eV": 2.56, "vacuum_rise_from_far_to_facing_side_eV": -0.0, "before_relaxing": {"symbols": ["Hg", "I", "I"], "cell": [[4.357, 0.0, 0.0], [0.0, 4.357, 0.0], [0.0, 0.0, 17.43608]], "positions": [[0.0, 0.0, 8.71804], [2.1785, 0.0, 7.0], [0.0, 2.1785, 10.43608]]}, "relaxed": {"symbols": ["Hg", "I", "I"], "cell": [[4.359202, 0.0, 0.0], [0.0, 4.359202, 0.0], [0.0, 0.0, 17.593845]], "positions": [[0.0, 0.0, 8.796923], [2.179601, 0.0, 7.0], [0.0, 2.179601, 10.593845]]}}, "alignment": "type II, with electrons in HgI₂ and holes in GeI₂, 2.36 eV apart", "barriers_from_first_into_second_eV": {"electron": -0.304, "hole": 0.199}, "stack": {"principal_strains": [[0.0052, -0.0138], [0.0143, -0.0052]], "spacing_A": 3.628, "rigid_binding_meV_per_A2": 9.2, "rise_of_second_sheet_by_the_dipole_eV": 0.047, "before_relaxing": {"symbols": ["I", "Ge", "I", "I", "Ge", "I", "I", "Ge", "I", "I", "Ge", "I", "I", "Ge", "I", "I", "Ge", "I", "I", "Ge", "I", "I", "Ge", "I", "I", "Ge", "I", "I", "Ge", "I", "I", "Ge", "I", "I", "Ge", "I", "I", "Ge", "I", "I", "Ge", "I", "I", "Ge", "I", "Hg", "I", "I", "Hg", "I", "I", "Hg", "I", "I", "Hg", "I", "I", "Hg", "I", "I", "Hg", "I", "I", "Hg", "I", "I", "Hg", "I", "I", "Hg", "I", "I", "Hg", "I", "I", "Hg", "I", "I", "Hg", "I", "I"], "cell": [[12.506591, 0.0, 0.0], [-6.253296, 18.399257, 0.0], [0.0, 0.0, 24.762283]], "positions": [[4.168864, 12.266172, 7.0], [4.168864, 14.719405, 8.748219], [2.084432, 13.492788, 10.496438], [6.253296, 8.58632, 7.0], [6.253296, 11.039554, 8.748219], [4.168864, 9.812937, 10.496438], [8.337728, 4.906469, 7.0], [8.337728, 7.359703, 8.748219], [6.253296, 6.133085, 10.496438], [10.42216, 1.226617, 7.0], [10.42216, 3.679851, 8.748219], [8.337728, 2.453234, 10.496438], [-0.0, 12.266172, 7.0], [-0.0, 14.719405, 8.748219], [-2.084432, 13.492788, 10.496438], [2.084432, 8.58632, 7.0], [2.084432, 11.039554, 8.748219], [-0.0, 9.812937, 10.496438], [4.168864, 4.906469, 7.0], [4.168864, 7.359703, 8.748219], [2.084432, 6.133085, 10.496438], [6.253296, 1.226617, 7.0], [6.253296, 3.679851, 8.748219], [4.168864, 2.453234, 10.496438], [2.084432, 15.946023, 7.0], [8.337728, 0.0, 8.748219], [0.0, 17.172639, 10.496438], [-4.168864, 12.266172, 7.0], [-4.168864, 14.719405, 8.748219], [6.253296, 13.492788, 10.496438], [-2.084432, 8.58632, 7.0], [-2.084432, 11.039554, 8.748219], [8.337728, 9.812937, 10.496438], [-0.0, 4.906469, 7.0], [-0.0, 7.359703, 8.748219], [-2.084432, 6.133085, 10.496438], [2.084432, 1.226617, 7.0], [2.084432, 3.679851, 8.748219], [-0.0, 2.453234, 10.496438], [-2.084432, 15.946023, 7.0], [4.168864, 0.0, 8.748219], [-4.168864, 17.172639, 10.496438], [6.253296, 15.946023, 7.0], [0.0, 0.0, 8.748219], [4.168864, 17.172639, 10.496438], [3.436648, 15.502714, 15.96536], [1.873324, 13.969443, 17.762283], [4.999972, 13.969443, 14.168438], [6.563296, 12.436171, 15.96536], [4.999972, 10.9029, 17.762283], [8.12662, 10.9029, 14.168438], [-2.816648, 15.502714, 15.96536], [-4.379972, 13.969443, 17.762283], [-1.253324, 13.969443, 14.168438], [0.31, 12.436171, 15.96536], [-1.253324, 10.9029, 17.762283], [1.873324, 10.9029, 14.168438], [3.436648, 9.369628, 15.96536], [1.873324, 7.836357, 17.762283], [4.999972, 7.836357, 14.168438], [6.563296, 6.303086, 15.96536], [4.999972, 4.769814, 17.762283], [8.12662, 4.769814, 14.168438], [9.689944, 3.236543, 15.96536], [8.12662, 1.703271, 17.762283], [11.253268, 1.703271, 14.168438], [-2.816648, 9.369628, 15.96536], [8.12662, 7.836357, 17.762283], [-1.253324, 7.836357, 14.168438], [0.31, 6.303086, 15.96536], [-1.253324, 4.769814, 17.762283], [1.873324, 4.769814, 14.168438], [3.436648, 3.236543, 15.96536], [1.873324, 1.703271, 17.762283], [4.999972, 1.703271, 14.168438], [6.563296, 0.17, 15.96536], [-1.253324, 17.035985, 17.762283], [1.873324, 17.035985, 14.168438], [0.31, 0.17, 15.96536], [4.999972, 17.035985, 17.762283], [-4.379972, 17.035985, 14.168438]]}, "relaxed": {"symbols": ["I", "Ge", "I", "I", "Ge", "I", "I", "Ge", "I", "I", "Ge", "I", "I", "Ge", "I", "I", "Ge", "I", "I", "Ge", "I", "I", "Ge", "I", "I", "Ge", "I", "I", "Ge", "I", "I", "Ge", "I", "I", "Ge", "I", "I", "Ge", "I", "I", "Ge", "I", "I", "Ge", "I", "Hg", "I", "I", "Hg", "I", "I", "Hg", "I", "I", "Hg", "I", "I", "Hg", "I", "I", "Hg", "I", "I", "Hg", "I", "I", "Hg", "I", "I", "Hg", "I", "I", "Hg", "I", "I", "Hg", "I", "I", "Hg", "I", "I"], "cell": [[12.506591, 0.0, 0.0], [-6.253296, 18.399257, 0.0], [0.0, 0.0, 24.845784]], "positions": [[3.983959, 12.528297, 7.112019], [4.002128, 14.973808, 8.860462], [1.925379, 13.7322, 10.677136], [6.073321, 8.859319, 7.042859], [6.088635, 11.279381, 8.815567], [4.034861, 10.0347, 10.623309], [8.167105, 5.148364, 7.00178], [8.175731, 7.592814, 8.764647], [6.119258, 6.321779, 10.538431], [10.237173, 1.467535, 7.030934], [10.25605, 3.925326, 8.766684], [8.180953, 2.657857, 10.546224], [-0.145915, 12.52984, 7.124273], [-0.160315, 14.97084, 8.882031], [-2.294771, 13.720519, 10.5892], [1.927393, 8.881054, 7.106447], [1.919006, 11.302054, 8.909171], [-0.193858, 10.04363, 10.626289], [4.020043, 5.197739, 7.04384], [4.007415, 7.618994, 8.823078], [1.912023, 6.395157, 10.574392], [6.104155, 1.461609, 7.041004], [6.095112, 3.927436, 8.770594], [3.990502, 2.716711, 10.547717], [1.915989, 16.165004, 7.10026], [8.176796, 0.251062, 8.820763], [-0.174249, 17.417984, 10.614751], [-4.334596, 12.525509, 7.062549], [-4.332862, 14.951938, 8.810975], [6.12679, 13.713305, 10.570307], [-2.240742, 8.869008, 7.045666], [-2.247884, 11.273694, 8.831677], [8.167096, 9.980698, 10.536756], [-0.169778, 5.201285, 7.040488], [-0.16767, 7.613043, 8.82675], [10.236063, 6.335235, 10.531273], [1.932921, 1.503786, 7.04701], [1.919096, 3.936313, 8.797004], [-0.155371, 2.71929, 10.526855], [-2.215303, 16.20274, 7.081376], [4.011545, 0.248028, 8.808564], [-4.342308, 17.433202, 10.531864], [6.059204, 16.199561, 7.066363], [-0.169086, 0.246151, 8.79072], [4.033074, 17.422485, 10.589876], [3.61315, 15.179474, 16.11223], [2.069268, 13.666823, 17.924306], [5.191239, 13.589304, 14.400109], [6.802072, 12.122211, 16.202852], [5.168801, 10.541115, 17.873578], [8.403326, 10.702253, 14.370231], [-2.63592, 15.177175, 16.17056], [-4.16324, 13.663451, 17.988823], [-1.036255, 13.704372, 14.364103], [0.520322, 12.149003, 16.122907], [-0.999591, 10.537735, 17.866879], [2.041716, 10.704289, 14.23075], [3.619358, 9.152004, 15.972101], [2.095039, 7.466337, 17.654675], [5.172381, 7.69177, 14.115684], [6.730165, 6.093905, 15.832427], [5.201217, 4.461522, 17.556577], [8.322452, 4.584599, 14.042032], [9.822508, 2.982362, 15.805074], [8.305228, 1.451033, 17.628054], [11.367177, 1.291973, 14.135043], [-2.508602, 9.034081, 16.015181], [8.331771, 7.492059, 17.691687], [-0.964157, 7.612762, 14.140839], [0.59481, 5.939613, 15.816459], [-1.044587, 4.453219, 17.574296], [2.085524, 4.362304, 14.026127], [3.680919, 2.847483, 15.806245], [2.090328, 1.424803, 17.657395], [5.246443, 1.278589, 14.069223], [6.773758, -0.205493, 15.923813], [-1.013621, 16.786657, 17.82688], [2.087743, 16.597895, 14.207419], [0.429223, -0.133517, 15.989965], [5.158057, 16.781081, 17.84425], [-4.226841, 16.611233, 14.338525]]}}, "notes_on_the_results": {"warnings": ["One barrier is too near zero for this method to settle the type of alignment.", "In this cell HgI₂ ripples by 0.4 Å from crest to trough, in r²SCAN+rVV10. The spacing is between the faces' mean heights, and the binding is against the sheets held in that shape."]}, "run_times": ["relaxation in r²SCAN+rVV10, in our DFT code (81 atoms): 158 s on 16 vCPUs (AMD EPYC).", "single point in r²SCAN+rVV10, in our DFT code, 3 runs (36 to 81 atoms): 26 to 56 s each on 16 vCPUs (AMD EPYC)."]}